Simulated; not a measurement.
{"formula": "Nb4NiGe", "space_group": "P4/mcc", "property": "orbital make-up of the electronic states", "method": {"name": "r²SCAN, with Löwdin's projections of the states", "program": "our DFT code", "known_error": "In our tests on 61 crystals, our DFT code and VASP agreed within 0.05 eV on a centre and 1 point on a share nine times in ten, but another choice of orbitals often changes a share by 10 to 60% of itself, and typically moves a centre by 0.1 eV, or by 0.3 for an early metal's d and 0.7 for a metal's p."}, "notes": ["Our DFT code projects the states on free atoms' orbitals, made orthogonal by Löwdin's method, and our own script averages over energy, so counts and shares are approximate.", "A shell's centre is the mean energy of the middle 80% of its filled states, over all its element's atoms, and its marks are the means around their 10% and 90% points. Its count includes its share of the bonds, so a formally empty shell has one too.", "Energies are from the Fermi level, and states are counted down to −12 eV, or −17 for Nb 4d, Ge 4s and Ge 4p. A shell may have gaps between its marks, so its centre is a mean and needn't be a level. Weight in a distant band can pull a mark far out, and the centre too.", "Densities of states are of both spins, and are converged to about 5%, except beside narrow peaks and in dips. Those at the Fermi level are averaged over about 0.1 eV, so beside a steep edge they take in its tail.", "The rest of the states lies in shells that aren't named, such as most elements' outer s, or in no orbital, as between the atoms. Most metals' empty p shells aren't projected on, so their neighbours' counts and shares take in part of that weight."], "structure": {"cell": {"a": 6.256, "c": 5.007}, "sites": [["Nb", "8m", 0.1486, 0.3339, 0], ["Ni", "2a", 0, 0, 0.25], ["Ge", "2c", 0.5, 0.5, 0.25]], "relaxed_in": "r²SCAN", "starting_structure": "a calculated one, made by putting other elements into a structure from the Materials Project or the Crystallography Open Database and relaxing it with the learned potential PET-OMat"}, "values": {"filled_shells": {"Nb 4d": {"electrons_per_atom": 4.2, "centre_eV": -2.1, "lower_mark_eV": -4.4, "upper_mark_eV": -0.5}, "Ni 3d": {"electrons_per_atom": 8.7, "centre_eV": -2.84, "lower_mark_eV": -3.9, "upper_mark_eV": -1.3}, "Ge 4s": {"electrons_per_atom": 1.2, "centre_eV": -9.64, "lower_mark_eV": -11.8, "upper_mark_eV": -4.1}, "Ge 4p": {"electrons_per_atom": 2.9, "centre_eV": -3.88, "lower_mark_eV": -7.7, "upper_mark_eV": -1.5}}, "states_at_the_fermi_level_per_eV_per_atom": 0.89, "mean_states_per_eV_per_atom_in_ranges_from_the_fermi_level": {"−1.5 to 0 eV": 0.97, "−0.3 to 0 eV": 0.77, "0 to 0.3 eV": 0.75, "0 to 1.5 eV": 0.75}, "shares_at_the_fermi_level_percent": {"Nb 4d": 78, "Ni 3d": 11, "Ge 4p": 1, "the rest": 10}, "states_at_the_fermi_level_per_eV_per_atom_of_its_element": {"Nb 4d": 1.04, "Ni 3d": 0.58, "Ge 4s": 0.013, "Ge 4p": 0.054}}, "ground_state": {"method": "r²SCAN", "program": "our DFT code", "energy_above_hull_meV_per_atom": 38, "magnetic_order": "none"}, "notes_on_the_results": {"notes": ["Within 1.5 eV of the Fermi level the density of states, per eV and atom and averaged over about 0.1 eV, is highest (1.45) at −1.20 eV. Within 1.5 eV of the Fermi level it is lowest (0.48) at +1.00 eV."]}, "run_times": {"this_property": ["Our DFT code, r²SCAN single point with density of states (12 atoms, 252 k-points, 1,573-point k-mesh for the density of states): 20 s on 16 vCPUs (AMD EPYC)."]}}